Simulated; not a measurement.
{"formula": "NaAsS2", "space_group": "P2_1/c", "property": "Seebeck coefficient against doping and temperature", "of": {"carriers": "electrons"}, "method": {"name": "Boltzmann equation at a constant relaxation time, on HSE06's bands with spin–orbit coupling, as our own script fitted them to its levels and r²SCAN's", "program": "The DFT code and BoltzTraP2 26.3.1", "known_error": "In our only tests with gaps over 1 eV in r²SCAN, on three oxides and TiCoSb, whose gaps reach 2.2 eV, it fell short of all 14 measured coefficients, typically by a third. Our checks add no k-points between the lines that a note describes, so a value can occasionally be off by several times what they show, above all where many bands cross near an edge, as in a supercell."}, "notes": ["Each mass is that of one parabolic band with as many electrons and the same conductivity or Seebeck coefficient.", "While one sign of carrier conducts, the coefficient depends on how the relaxation time changes with energy, and not on its length. The second set of values has scattering in proportion to the density of states, which in doped crystals missed measurements by more, nearly always falling short, and sometimes had the wrong sign.", "Doping only moves the Fermi level in the static crystal's bands, which is crude at 10²¹ per cm³. Phonon drag and polarons are left out, and whether the crystal can be so doped or so heated isn't calculated.", "The remaining notes are on the crystal's structure and ground state.", "The gap in r²SCAN is typically 20 to 30% too narrow, by our tests."], "caution": "Some of these results are doubtful; see the notes after them.", "values": {"net_doping_per_cm3": [1e+18, 1e+19, 1e+20, 1e+21], "seebeck_coefficient_microvolt_per_K": {"300 K": [-463, -269, -109, -26], "600 K": [-563, -367, -184, -56], "900 K": [-621, -424, -233, -85]}, "seebeck_coefficient_with_scattering_by_density_of_states_microvolt_per_K": {"300 K": [-412, -220, -67, -5], "600 K": [-505, -309, -134, -19], "900 K": [-563, -366, -181, -36]}, "seebeck_coefficient_by_axis_microvolt_per_K": {"best conducting": {"300 K": [-464, -270, -110, -24], "600 K": [-565, -369, -186, -50], "900 K": [-621, -424, -233, -74]}, "second": {"300 K": [-466, -273, -112, -32], "600 K": [-569, -373, -189, -74], "900 K": [-632, -434, -245, -112]}, "third": {"300 K": [null, -252, -82, -28], "600 K": [-523, -326, -138, -64], "900 K": [-572, -374, -184, -97]}}, "conductivity_over_relaxation_time_1e18_per_ohm_m_s": {"300 K": [0.052, 0.52, 5.1, 48], "600 K": [0.051, 0.51, 5.0, 47], "900 K": [0.05, 0.5, 5.0, 47]}, "conductivity_over_relaxation_time_by_axis_1e18_per_ohm_m_s": {"best conducting": {"300 K": [0.11, 1.1, 11, 110], "600 K": [0.11, 1.1, 11, 100], "900 K": [0.11, 1.1, 11, 99]}, "second": {"300 K": [0.032, 0.32, 3.3, 34], "600 K": [0.033, 0.33, 3.3, 36], "900 K": [0.034, 0.34, 3.4, 38]}, "third": {"300 K": [null, 0.13, 1.1, 3.4], "600 K": [0.01, 0.1, 0.87, 3.8], "900 K": [0.0082, 0.081, 0.72, 4.1]}}, "undoped_seebeck_coefficient_microvolt_per_K": {"900 K": -821}, "undoped_seebeck_coefficient_with_scattering_by_density_of_states_microvolt_per_K": {"900 K": -1098}, "undoped_seebeck_coefficient_by_axis_microvolt_per_K": {"best conducting": {"900 K": -967}, "second": {"900 K": -715}, "third": {"900 K": null}}, "undoped_conductivity_over_relaxation_time_1e18_per_ohm_m_s": {"900 K": 3.1e-05}, "undoped_conductivity_over_relaxation_time_by_axis_1e18_per_ohm_m_s": {"best conducting": {"900 K": 6.4e-05}, "second": {"900 K": 2.2e-05}, "third": {"900 K": 8.2e-06}}, "undoped_carriers_of_each_sign_per_cm3": {"900 K": 520000000000000.0}, "fermi_level_above_the_conduction_band_bottom_eV": {"300 K": [-0.07, -0.01, 0.09, 0.41], "600 K": [-0.2, -0.08, 0.07, 0.4], "900 K": [-0.36, -0.18, 0.02, 0.38]}, "conductivity_mass_in_electron_masses": {"300 K": [0.55, 0.55, 0.56, 0.59], "600 K": [0.56, 0.56, 0.56, 0.59], "900 K": [0.56, 0.56, 0.57, 0.6]}, "seebeck_mass_in_electron_masses": {"300 K": [0.79, 0.79, 0.86, 0.88], "600 K": [0.86, 0.86, 0.9, 0.95], "900 K": [0.9, 0.9, 0.91, 0.99]}, "highest_power_factor_over_relaxation_time_1e10_W_per_m_K2_s": {"300 K": 6.2, "600 K": 19, "900 K": 34}, "doping_at_that_power_factor_per_cm3": {"300 K": 2e+20, "600 K": 2e+20, "900 K": 4e+20}, "seebeck_coefficient_at_that_power_factor_microvolt_per_K": {"300 K": -74, "600 K": -125, "900 K": -131}, "with_a_coefficient_of_at_least_100_microvolt_per_K": {"highest_power_factor_over_relaxation_time_1e10_W_per_m_K2_s": {"300 K": 6.0}, "doping_at_that_power_factor_per_cm3": {"300 K": 1e+20}, "seebeck_coefficient_at_that_power_factor_microvolt_per_K": {"300 K": -101}}, "gap_of_these_bands_eV": 2.01}, "structure": {"cell": {"a": 5.855, "b": 11.526, "c": 5.608, "beta": 90.65}, "sites": [["Na", "4e", -0.0013, 0.1248, 0.2631], ["As", "4e", 0.4423, 0.1444, 0.7499], ["S", "4e", 0.0725, 0.1258, 0.7644], ["S", "4e", 0.4942, 0.6606, 0.1605]], "relaxed_in": "r²SCAN", "starting_structure": "a measured one from the Crystallography Open Database"}, "ground_state": {"method": "r²SCAN", "program": "dft", "energy_above_hull_meV_per_atom": 0, "magnetic_order": "none"}, "notes_on_the_results": {"notes": ["The bands are r²SCAN's, corrected by a fit to HSE06's own levels at 36 k-points. Near the edges the fit misses a point that is left out of it by about 4 meV, on average.", "The bands have a gap of 2.01 eV, against a gap of 1.55 eV in r²SCAN with spin–orbit coupling.", "Within 0.3 eV of their bottom, the conduction bands have minima at the zone-boundary point k = (0.5, 0, 0) (one valley). Here k is in the reciprocal axes of the conventional cell. Valleys with a barrier of under 15 meV between them count as one. Where two bands cross, the interpolation can make the crossing look like a valley.", "The sums count the calculated bands' states within 1.2 eV of the band edges, with BoltzTraP2's limit on the Fermi function's argument (fd._FD_XMAX) set to 60. For the second set, our script finds the mean squared velocity at each energy in bins of 0.005 meV, on up to eight randomly shifted k-meshes.", "BoltzTraP2 interpolated the bands from 1,719 k-points that symmetry leaves distinct, and misses further points near the edges by about 1 meV. The crystal's lattice planes lie up to 11.5 Å apart, so each k-point near a band edge was put on a line of 16 across the zone, at right angles to those planes. As a check, the sums were repeated with lines of half as many, and with a Fourier series that is smoother from one line to the next, each time with other random shifts. That changes the given tables of Seebeck coefficients and conductivities by 5% or less, with a coefficient's size taken as at least 86 μV/K and at most 500. Any that it changes by over 5%, or doesn't give, is null, as is an axis's coefficient wherever its conductivity is. So is any mass or power factor that rests on one, or itself changes by over 10%, or whose best doping isn't settled.", "The undoped values hang on the gap, and the coefficient above all on the assumption that electrons and holes have the same relaxation time. At 900 K they hold only for a perfect crystal, since a real one's defects can outnumber so few carriers. At 300 and 600 K so few carriers cross the gap that they aren't given.", "The values without an axis are for grains of all orientations side by side. In so low a symmetry the axes are the conductivity's principal ones, which are found anew at each doping and temperature. It can conduct under 5% as well along the third as it does at best, so the coefficient there is of little use.", "The highest power factor is sought among the dopings of 10¹⁷ to 10²¹ per cm³ that give the coefficient the carriers' own sign, and leave the Fermi level within 0.5 eV of the gap. At 300 K its coefficient is under 100 μV/K in size, so the carriers' own conduction of heat would leave a poor thermoelectric."]}, "run_times": {"this_property": ["r²SCAN+SOC single point with band energies, 7 runs (16 atoms, 24 k-points): from 13 s (bands at 6 k-points) to 47 s (bands at 71 k-points) on 16 vCPUs (AMD EPYC), summing to 4.2 min.", "Gaussian-process model of a hybrid's correction to the bands, 3 runs: 3 to 4 s each on 4 vCPUs (AMD EPYC), summing to 10 s.", "HSE06+SOC single point with band energies, 2 runs (16 atoms, 8 k-points, light settings): 1.7 min (bands at 12 k-points) and 2.3 min (bands at 18 k-points) on 16 vCPUs (AMD EPYC).", "r²SCAN+SOC single point with band energies, 14 runs (16 atoms, 24 k-points): from 45 s to 6.2 min (both of those: bands at 97 k-points) on 16 vCPUs (Intel Xeon), summing to 29 min.", "BoltzTraP2, band interpolation and Boltzmann transport, 3 runs (16 atoms, 14 bands): from 20 s (894 irreducible k-points) to 33 s (1,719 irreducible k-points) on 4 vCPUs, summing to 85 s.", "BoltzTraP2, band interpolation and search for valleys (16 atoms, 14 bands, 360 irreducible k-points): 3 s on 4 vCPUs (Intel Xeon).", "Together these used 10 vCPU-hours."]}}